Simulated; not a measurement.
{"formula": "Cd4BeSe5", "space_group": "I-4", "property": "point defect", "of": {"defect": "Cd vacancy"}, "method": {"name": "HSE06 supercell at one k-point, with the atoms held where r²SCAN+rVV10 left them after a search in PBEsol, and corrected for its size", "program": "VASP 6.6.1, with our DFT code for the band gap and the permittivities, and pydefect 0.10.1 for the correction", "known_error": "This sort of defect wasn't checked systematically, but donors' levels deeper than 0.1 eV were 0.3 eV from measured ones on average, and anion vacancies' 0.5 eV; it binds localised holes less deeply than our study in r²SCAN, by up to 2 eV in the widest gaps."}, "notes": ["Charges from +4 to −2 were calculated, in a supercell of 50 atoms whose images lie 11.0 Å apart. There, at one mean-value k-point, away from Γ, VASP relaxed 42 defect structures with PBEsol, and then, with r²SCAN+rVV10, the best at each charge that the defect held. A relaxation stops, often at its first step in the second functional, once it is predicted to gain under 4 meV more in the first or 8 meV in the second, and that gain is counted. One that runs out of steps may have up to 50 meV left. The size correction (after Kumagai and Oba) uses a static permittivity of 9.7 to 9.8 by axis.", "At a charge of 0 or above, the vacancy's holes can bond the anions around it in many ways. So further starting structures brought those anions together, or moved one towards the empty site. The most promising new structures, if any, were also relaxed in r²SCAN+rVV10, and count where it finds them clearly lower. A still lower one isn't ruled out.", "The remaining notes are on the crystal's structure and ground state.", "The gap in r²SCAN+rVV10 is typically 20 to 30% too narrow, by our tests."], "caution": "Some of these results are doubtful; see the notes after them.", "values": {"host_band_gap_eV": 1.97, "stable_charges": [2, 0, -2], "further_charges_may_be_stable": true, "transition_levels": [{"charges": "+2/0", "above_valence_band_eV": 0.45, "below_conduction_band_eV": 1.52}, {"charges": "0/-2", "above_valence_band_eV": 0.86, "below_conduction_band_eV": 1.12}]}, "structure": {"cell": {"a": 9.291, "c": 5.929}, "sites": [["Cd", "8g", 0.1036, 0.2903, 0.4995], ["Be", "2a", 0, 0, 0], ["Se", "2c", 0, 0.5, 0.25], ["Se", "8g", 0.085, 0.8198, 0.7844]], "relaxed_in": "r²SCAN+rVV10", "starting_structure": "a calculated one, made by putting other elements into a structure from the Materials Project or the Crystallography Open Database and relaxing it with the learned potential PET-OMat"}, "ground_state": {"method": "r²SCAN+rVV10", "program": "our DFT code", "energy_above_hull_meV_per_atom": 15, "magnetic_order": "none"}, "notes_on_the_results": {"notes": ["VASP then ran HSE06 on five of the defect's structures and on the perfect cell, with the atoms held. Those are the states that were stable in r²SCAN or might become so, and the hybrid hasn't tested any other charge. The valence-band top is the perfect cell's highest level, moved by r²SCAN's step from its k-point to the true top, and the gap of 2.0 eV is HSE06's by our DFT code.", "As the Fermi level rises through the gap, the defect's charge goes from +2 to 0, then −2. (+2/0) lies 0.45 eV above the valence-band top and 1.52 eV below the conduction-band bottom. It takes more than one electron at once, and there the charge +1 lies at most 0.45 eV higher (which is what a free hole adds to the charge of 0), so the size of any negative U isn't known. (0/−2) lies 0.86 eV above the valence-band top and 1.12 eV below the conduction-band bottom. It takes more than one electron at once (negative U), and there the charge −1 lies 0.13 eV higher.", "Counting from the valence-band top, the study from r²SCAN+rVV10's energies, in the same gap, has (+2/0) at 0.32 eV; (0/−1) unsettled at 0.43 eV; (−1/−2) at 0.99 eV. That study's energy at a charge of −1 isn't plain r²SCAN's, whose self-interaction tends to spread a carrier. The trapped hole's energy is taken from its orbital, as calculated in the same structure without that carrier.", "At a charge of −2, its 4 nearest Se (at first 2.64 Å away) move about 0.2 Å inwards. At a charge of 0, one Se atom nearby moves 1.2 Å towards the site, and then has 1 Se at 2.42 Å and 2 Cd at 2.73 Å. At a charge of +2, one Se atom nearby moves 3.1 Å, into the empty site, and then has 3 Se at 2.52 to 2.74 Å.", "With self-interaction taken out, the study in r²SCAN traps a hole 0.99 eV from the valence-band top, at a charge of −1. Methods can differ by half an eV or more on such a carrier, even on one structure.", "At a charge of +2 it has in effect become Se on Cd's site beside a vacancy of Se. No barrier to that change was calculated, so a plain vacancy may persist, with other levels. Only the nearest neighbours are listed, so longer bonds may be left out."]}, "run_times": {"this_property": ["Our DFT code, r²SCAN single point, 2 runs (10 atoms): 8 s (32 k-points) and 23 s (160 k-points) on 4 vCPUs (AMD EPYC).", "Our DFT code, r²SCAN single point with band energies, 2 runs (10 atoms, 32 k-points): 9 s (bands at 3 k-points) and 19 s (bands at 42 k-points) on 4 vCPUs (AMD EPYC).", "Our DFT code, HSE06 single point (10 atoms, 45 k-points): 55 s on 16 vCPUs (AMD EPYC).", "Our DFT code, r²SCAN single point with band energies (10 atoms, 5×5×5 k-mesh, bands at 4 k-points): 18 s on 4 vCPUs (AMD EPYC).", "Our DFT code, r²SCAN DFPT Γ-point phonons, permittivity and Born charges with their ground state (10 atoms, 81 k-points, 192-point k-mesh for the density and further k-points of its own for the field's response): 1.8 min on 16 vCPUs (AMD EPYC).", "pydefect, finite-size charge corrections, 48 runs: 2 to 6 s each on 4 vCPUs, summing to 1.9 min.", "Its runs, timed or not, include those on the perfect crystal, and the semilocal search for the defect's structures."]}}